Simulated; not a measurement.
{"formula": "Sr2Nb2O7", "space_group": "C2/m", "property": "band gap under pressure", "method": {"name": "r²SCAN, from cells of slightly less and more volume with the shape and atoms relaxed, at 0 K", "program": "dft", "known_error": "In our tests of r²SCAN on nine mostly stiff crystals without moments, the gap's dE/d ln V was on average 1.0 eV from the measured one and its dE/dP 7 meV per GPa, though a soft crystal's error per GPa can be many times that."}, "notes": ["The remaining notes are on the crystal's structure and ground state.", "In a wide-gap oxide of Ti, V, Nb, Ta, Mo or W, the gap in r²SCAN is typically 0 to 15% below the measured edge of absorption, by our tests."], "values": {"gap_slope_with_pressure_meV_per_GPa": 18.6, "gap_slope_with_log_volume_eV": -1.49, "least_direct_gap_slope_with_log_volume_eV": -1.98, "hydrostatic_bulk_modulus_GPa": 80.3}, "structure": {"cell": {"a": 6.992, "b": 10.256, "c": 5.599, "beta": 102.14}, "sites": [["Sr", "4g", 0, 0.3119, 0], ["Nb", "4i", 0.2475, 0, 0.3981], ["O", "2c", 0, 0, 0.5], ["O", "4i", 0.4282, 0, 0.7006], ["O", "8j", 0.2292, 0.1498, 0.2164]], "relaxed_in": "r²SCAN", "starting_structure": "a calculated one from the Alexandria database"}, "ground_state": {"method": "r²SCAN", "program": "dft", "energy_above_hull_meV_per_atom": 75, "band_gap_eV": 4.54, "magnetic_order": "none"}, "notes_on_the_results": {"notes": ["With 2% less and more volume (steps of 0.02 in ln V), and the shape and atoms relaxed, the pressure changes by +1.68 and −1.53 GPa, which is a bulk modulus of 80.3 GPa. Each 1% of volume changes a by 0.26%, b by 0.44% and c by 0.31%, and the angles too.", "The r²SCAN gap changes by +32 meV when squeezed and by −28 meV when stretched, so dE/d ln V is −1.49 eV and dE/dP is 18.6 meV per GPa.", "The least direct gap changes by +41 meV when squeezed and by −38 meV when stretched, so its dE/d ln V is −1.98 eV and its dE/dP is 24.7 meV per GPa.", "The remaining notes are on the crystal's structure and ground state.", "The crystal lies 75 meV per atom above another structure of this formula, a measured one (COD 2106522) in space group Cmc2_1."]}, "run_times": {"this_property": ["r²SCAN relaxation in a fixed cell, 9 runs (11 atoms, 216 k-points): from 8 s (2 steps) to 25 s (6 steps) on 16 vCPUs (AMD EPYC), summing to 2.3 min.", "r²SCAN single point with band energies, 3 runs (11 atoms, 48 k-points): from 10 s (bands at 51 k-points) to 12 s (bands at 53 k-points) on 4 vCPUs (AMD EPYC), summing to 33 s.", "Together these used 38 vCPU-minutes."]}}